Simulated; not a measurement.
{"formula": "K2ZnCl2F2", "space_group": "I4/mmm", "property": "Bader charges", "method": {"name": "r²SCAN, with Bader's analysis of the density", "program": "our DFT code", "known_error": "In our tests on over 100 crystals, our DFT code's and VASP's mean charges of an element differed by 0.01 e in the median, and by about 0.3 e at most, in perchlorates, where our DFT code's match a calculation with all the electrons."}, "notes": ["A Bader charge is not an oxidation state: in a salt it's usually smaller, and in an alloy it also counts how the atoms share the space.", "Our own script averages the atoms' charges, and gives any maximum of the density on a bond between two like atoms of a non-metal or metalloid to those atoms.", "The remaining notes are on the crystal's structure and ground state.", "The gap of a halide in r²SCAN is typically 25 to 35% too narrow, by our tests."], "structure": {"cell": {"a": 4.282, "c": 14.925}, "sites": [["K", "4e", 0, 0, 0.3763], ["Zn", "2a", 0, 0, 0], ["Cl", "4e", 0, 0, 0.1585], ["F", "4c", 0, 0.5, 0]], "relaxed_in": "r²SCAN", "starting_structure": "a calculated one, made by putting other elements into a structure from the Materials Project or the Crystallography Open Database and relaxing it with the learned potential PET-OMat"}, "values": {"mean_charges_e": {"K": 0.86, "Zn": 1.39, "Cl": -0.74, "F": -0.82}, "mean_basin_volumes_Å3": {"K": 18.5, "Zn": 9.4, "Cl": 31.4, "F": 13.8}}, "ground_state": {"method": "r²SCAN", "program": "our DFT code", "energy_above_hull_meV_per_atom": 16, "magnetic_order": "none"}, "run_times": {"this_property": ["Our DFT code, r²SCAN single point with Bader charges (7 atoms, 288 k-points): 12 s on 4 vCPUs (Intel Xeon)."]}}